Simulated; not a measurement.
{"formula": "URhSn", "space_group": "P-62m", "property": "surface energy and work function", "of": {"face": "(1 0 -1 0)", "termination": "half a plane of URhSn, with Sn at 1.61 Å beneath it as cut"}, "method": {"name": "r²SCAN on a slab", "program": "dft"}, "notes": ["The cut leaves half of one plane on each side, and a face that ends in a whole plane can have very different values.", "The cut breaks 16.6 U–Sn (3.19 to 3.37 Å), 13.3 Rh–Sn (2.76 to 2.82 Å), 10.0 U–Rh (3.01 to 3.08 Å) and 6.7 Sn–Sn (3.21 to 3.22 Å) bonds per nm², for the two new faces together.", "The slab is bare and stoichiometric. A learned potential (PET-OMat) chose its cut and starting positions, from which r²SCAN relaxed it.", "The values leave out spin–orbit coupling.", "The remaining notes are on the crystal's structure and ground state.", "A partly filled 5f shell has several states in r²SCAN, and a calculation can end in one that is up to 0.1 eV per atom above the lowest, with another gap and another ranking of the magnetic orders. In our tests, r²SCAN's volumes for metals with moments on uranium ran from 4% too small to 7% too large.", "DFT can miss strong correlation in the 5f bands of uranium, so the real states at the Fermi level may be quite different.", "r²SCAN can give a metal moments that are too large, or that the real one lacks, and can choose the wrong order."], "caution": "Some of these results are doubtful; see the notes after them.", "values": {"surface_energy_J_per_m2": null, "work_function_eV": null}, "structure": {"cell": {"a": 7.388, "c": 4.072}, "sites": [["U", "3f", 0.4153, 0, 0], ["Rh", "1a", 0, 0, 0], ["Rh", "2d", "1/3", "2/3", 0.5], ["Sn", "3g", 0.7487, 0, 0.5]], "relaxed_in": "r²SCAN", "starting_structure": "a calculated one from the Materials Project", "slab": {"atoms": 36, "thickness_A": 12.8, "surface_cell": {"a": 8.14, "b": 8.43, "gamma": 61.1}}}, "ground_state": {"method": "r²SCAN", "program": "dft", "energy_above_hull_meV_per_atom": 0, "magnetic_order": "antiferromagnetic", "kind_of_order_is_decided_in_this_method": false}, "notes_on_the_results": {"notes": ["Those differ slightly, which adds to the error of any difference between the runs, and can by itself fail a check.", "The slab, or the cell that it's set against, may not have kept the crystal's state of spins and orbitals. So its figures are unreliable, and none is given as a value.", "The remaining notes are on the crystal's structure and ground state.", "Learned potentials relaxed some other structures of this formula and put them higher, and DFT didn't calculate them, so one may still be lower.", "The ground state's moments on uranium are the spins alone, without the orbital moments that spin–orbit coupling brings. The real moments on uranium, and their order, may be quite different, and in many such metals they vanish.", "The magnetic order is undecided, since the lowest states are too close to rank with confidence.", "In its magnetic order, a distortion strains the crystal by up to 0.2%, which is averaged out in the structure that is given."], "on_the_method": {"known_error": "None applies, since it gives no value."}}, "run_times": {"this_property": ["The learned potential PET-OMat, first guess at the structure, which DFT may not use (18 atoms): 13 s on 4 vCPUs (Intel Xeon).", "The learned potential PET-OMat, screening and relaxations of candidate slabs, 3 runs (at most 96 atoms): from 54 s (1 face) to 3.4 min (9 faces) on 16 vCPUs (AMD EPYC), summing to 6.1 min.", "r²SCAN relaxation in a fixed cell, 2 runs (36 atoms, 25 k-points, spin-polarised, cell with vacuum, 7 steps): 7.5 to 11 min each on 16 vCPUs (AMD EPYC).", "r²SCAN single point, 4 runs (spin-polarised): from 4.4 min to 11 min (both of those: 36 atoms, 49 k-points, cell with vacuum) on 16 vCPUs (AMD EPYC), summing to 32 min.", "r²SCAN relaxation in a fixed cell, with its SCF unconverged, 3 runs (spin-polarised, cell with vacuum): from 21 min (36 atoms, 25 k-points) to 3.9 h (54 atoms, 15 k-points, 3 steps) on 16 vCPUs (AMD EPYC), summing to 6.4 h.", "r²SCAN relaxation in a fixed cell (36 atoms, 25 k-points, spin-polarised, cell with vacuum, 11 steps): 3.7 h on 32 vCPUs (AMD EPYC).", "r²SCAN single point, with its SCF unconverged (36 atoms, 49 k-points, spin-polarised, cell with vacuum): 48 min on 16 vCPUs (AMD EPYC).", "r²SCAN single point (36 atoms, 49 k-points, spin-polarised, cell with vacuum): 69 min on 32 vCPUs (Intel Xeon).", "r²SCAN relaxation in a fixed cell, out of memory (54 atoms, 15 k-points, spin-polarised, cell with vacuum): 6 s on 32 vCPUs (AMD EPYC).", "Together these used 287 vCPU-hours.", "These runs were for 4 cuts of its faces together."]}}